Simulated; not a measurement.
{"material": "amorphous SiO₂/largely crystalline HfO₂ with an oxide layer of 75% Ba and 25% B", "family": "dipole layers between amorphous silica and largely crystalline hafnia", "design": {"dopant": "B", "codopant": "Ba", "share": 75}, "added_cations_1e14_per_cm2": {"B": 1.81, "Ba": 5.44}, "method": "Learned potentials made this structure. NEP89 quenched the two films, and PET-MAD relaxed them, and then, with every mass set to 25 u, melted the middle of the stack at 5000 K, held it at 3200 K for 4.5 ps, cooled it to 1400 K in 9 ps and then to 100 K, and relaxed it. r²SCAN at 500 eV (PAW, Γ point, dipole correction) then relaxed it for up to 12 steps, towards 0.12 eV/Å. Atoms tagged 0 stayed where the potentials put them, and those tagged 2 moved as one body. The undoped stacks' and crystalline oxides' values were calculated beforehand in the DFT code, with the same PAW files. A threshold shift is the vacuum step of a blank, which is the same stack with a layer of HfO₂, less this stack's.", "check_against_measurements": "This method missed its check: for six elements, differences between mean shifts were 0.32 V off, where 0.25 was allowed and predicting no change gives 0.44. That supports a large change's direction, and not its size. The other quantities are unchecked. No measured shift was compared for B. No measured shift was compared for Ba.", "limits": "There is no silicon channel, gate metal or fixed charge, and the layer was put at the interface by hand. The potentials have no explicit long-range electrostatics. PET-MAD's energies favour large dipoles more than r²SCAN's do, so it probably exaggerates differences between layers. The slab's free faces can set its gap. The melt's height is fixed by an assumed volume for each oxide, which the added thickness mostly repeats.", "note": "This is one small glass. Its step scatters from glass to glass by 0.6 to 1.2 V, depending on the layer, so only the mean of many is a prediction. A state's shares are as the DFT code divides it among the atoms, and another division would give other shares.", "zero_of_the_shifts": "The blank only adds HfO₂ to HfO₂, which should shift nothing, yet its vacuum step lies 0.26 ± 0.05 V from that of the stack with no layer, for an unknown cause. So the zero of these shifts is unsure by about that much, and those from the blank were mostly more negative than the measured ones.", "threshold_shift_of_all_cells_V": {"mean": -1.201, "standard_error": 0.093, "cells": 127, "mean_from_the_stack_with_no_layer": -0.94}, "r2SCAN": {"vacuum_step_hafnia_less_silica_eV": -0.304, "slab_gap_eV": 4.162, "highest_filled_state_shares": {"O": 0.95, "Si": 0.0, "Hf": 0.05, "B": 0.0, "Ba": 0.0}, "lowest_empty_state_shares": {"O": 0.61, "Si": 0.11, "Hf": 0.14, "B": 0.01, "Ba": 0.12}, "threshold_shift_V": -0.244, "largest_force_left_eV_per_angstrom": 0.109, "dopants": {"B": {"effective_coordination_number": 2.99, "oxygen_bond_angstrom": 1.373, "share_of_its_oxygens_on_Si": 0.17, "share_of_its_oxygens_on_Hf": 0.83}, "Ba": {"effective_coordination_number": 5.18, "oxygen_bond_angstrom": 2.688, "share_of_its_oxygens_on_Si": 0.48, "share_of_its_oxygens_on_Hf": 0.74}}, "Si_O_Si_bridges": 41, "oxygens_on_one_Si": 14, "O_O_bonds": 0}, "structure_from_the_learned_potentials": {"cell_angstrom": [10.5, 10.5, 30.0], "elements": "O O Si Si O O O O O Si O O O Si Si Si O O Si O Si O O Si O Si O Si O O O O O O O Si Si O Si O Si Si Si O O O Si Si O Si O O O O Si O O Si O O O O O O Si O O O O O Si O Hf O O O O Hf Hf Hf O O O O O Hf O Hf O Hf O O O O Hf Hf O O Hf O O O Hf Hf Hf O O O O Hf O O Hf O O Hf Hf O O O O O O O O Hf O Hf O O O O Hf O O O Hf Hf O Hf O O Hf O O O B Ba O O O O Ba O B O O Ba Ba Ba Ba", "tags": "01011100010100111110101100111011011000000010000101000001101110110101001122121222111121212111222212121112122211222112112212211112111212212221121211111111111111111", "positions_angstrom": [[4.548, 9.423, 6.536], [9.976, 3.717, 9.411], [1.286, 8.733, 9.146], [0.684, 2.754, 9.917], [2.861, 3.957, 16.074], [3.963, 1.854, 11.322], [8.358, 1.677, 8.707], [8.595, 7.397, 8.0], [8.01, 4.345, 7.812], [5.072, 5.615, 10.227], [7.079, 8.586, 6.047], [0.1, 2.488, 11.454], [4.397, 6.359, 8.924], [4.321, 5.8, 7.427], [4.824, 8.058, 11.728], [7.743, 3.275, 19.565], [8.586, 9.047, 9.912], [8.476, 4.47, 11.919], [9.796, 3.652, 12.454], [0.946, 1.65, 8.689], [9.328, 7.621, 9.428], [2.76, 8.645, 8.458], [6.657, 0.695, 10.184], [3.89, 4.712, 14.993], [8.089, 6.135, 5.821], [7.242, 4.876, 6.467], [6.042, 8.638, 10.79], [3.661, 2.772, 10.059], [6.676, 3.788, 20.714], [6.336, 0.711, 5.565], [4.533, 6.476, 11.478], [4.664, 4.053, 10.168], [6.229, 2.314, 7.604], [3.496, 8.845, 11.28], [4.597, 5.989, 15.726], [0.662, 1.818, 7.078], [0.393, 9.435, 6.471], [3.767, 2.085, 8.539], [6.037, 2.273, 6.006], [2.039, 2.406, 6.502], [8.977, 3.139, 8.276], [6.831, 1.205, 8.605], [2.022, 8.832, 11.921], [0.237, 0.528, 6.172], [6.647, 10.227, 7.984], [4.456, 2.57, 5.866], [3.451, 2.866, 7.121], [7.296, 9.692, 10.697], [1.895, 8.942, 6.029], [1.445, 5.944, 13.295], [9.952, 2.892, 6.993], [6.951, 3.549, 5.495], [3.434, 4.455, 7.403], [9.718, 8.455, 5.878], [8.378, 7.651, 6.413], [2.857, 5.314, 13.802], [2.139, 3.4, 10.178], [3.227, 8.516, 6.884], [7.774, 10.022, 12.197], [0.528, 4.736, 12.724], [5.92, 5.29, 18.373], [3.613, 6.975, 6.557], [4.715, 3.526, 14.296], [6.673, 5.581, 10.41], [6.135, 9.835, 6.486], [9.02, 6.571, 10.586], [0.512, 7.299, 9.322], [1.662, 7.258, 12.358], [0.296, 9.447, 8.084], [5.799, 5.492, 6.861], [7.842, 5.964, 11.503], [1.168, 9.392, 10.635], [1.53, 0.082, 22.975], [5.364, 8.837, 22.496], [3.823, 4.353, 20.026], [0.161, 0.086, 24.448], [1.392, 7.135, 20.904], [9.366, 1.832, 24.076], [1.529, 7.082, 22.974], [9.366, 8.831, 24.078], [3.949, 10.089, 19.482], [9.268, 2.727, 13.615], [7.82, 9.798, 17.859], [3.932, 6.912, 20.338], [5.41, 7.085, 24.454], [1.377, 3.54, 17.242], [8.221, 0.082, 24.504], [2.191, 5.365, 20.345], [2.641, 1.832, 22.692], [5.466, 5.524, 20.263], [9.506, 7.425, 19.503], [8.844, 2.334, 20.309], [0.162, 7.085, 24.449], [8.221, 3.583, 24.502], [4.114, 8.831, 24.079], [6.778, 7.083, 22.98], [0.434, 2.046, 16.312], [0.114, 5.338, 22.491], [6.965, 8.812, 13.798], [7.889, 1.833, 22.692], [6.539, 7.164, 20.831], [9.521, 10.342, 20.547], [8.738, 8.623, 16.483], [1.529, 3.583, 22.975], [5.144, 8.61, 20.254], [8.221, 7.082, 24.505], [5.41, 0.084, 24.453], [7.89, 5.334, 22.691], [6.619, 8.348, 15.782], [2.368, 0.016, 18.425], [7.892, 8.832, 22.692], [5.41, 3.584, 24.454], [4.113, 5.332, 24.08], [3.162, 10.434, 16.649], [10.446, 7.311, 16.687], [4.114, 1.831, 24.081], [6.017, 6.755, 17.07], [0.067, 4.999, 16.335], [0.115, 8.837, 22.492], [5.363, 5.337, 22.497], [5.411, 8.126, 18.298], [0.161, 3.584, 24.447], [2.969, 3.583, 24.502], [8.05, 6.722, 17.162], [8.582, 4.418, 18.824], [8.026, 0.425, 19.446], [1.325, 3.532, 20.885], [6.779, 0.082, 22.981], [6.516, 10.33, 20.636], [9.985, 1.185, 18.328], [1.091, 5.085, 18.662], [2.969, 0.082, 24.503], [9.618, 5.977, 18.244], [0.114, 1.837, 22.49], [2.643, 8.833, 22.688], [1.509, 0.204, 20.733], [9.366, 5.332, 24.077], [6.778, 3.583, 22.98], [5.363, 1.838, 22.496], [0.33, 1.792, 20.303], [6.477, 0.207, 14.346], [2.968, 7.082, 24.502], [0.247, 8.735, 20.309], [2.641, 5.333, 22.69], [6.957, 2.12, 18.686], [7.395, 6.931, 12.689], [10.255, 1.022, 16.979], [6.525, 2.191, 12.732], [1.176, 9.017, 18.574], [0.8, 6.607, 14.643], [8.854, 8.684, 14.536], [1.865, 9.803, 13.189], [4.515, 1.983, 20.212], [9.948, 10.384, 16.297], [0.258, 6.265, 15.851], [5.002, 8.342, 13.305], [1.916, 2.085, 18.665], [9.916, 0.275, 13.632], [5.739, 0.388, 16.669], [2.639, 2.095, 13.381], [3.007, 8.399, 15.192]]}, "structure_after_r2SCAN": {"cell_angstrom": [10.5, 10.5, 30.0], "elements": "O O Si Si O O O O O Si O O O Si Si Si O O Si O Si O O Si O Si O Si O O O O O O O Si Si O Si O Si Si Si O O O Si Si O Si O O O O Si O O Si O O O O O O Si O O O O O Si O Hf O O O O Hf Hf Hf O O O O O Hf O Hf O Hf O O O O Hf Hf O O Hf O O O Hf Hf Hf O O O O Hf O O Hf O O Hf Hf O O O O O O O O Hf O Hf O O O O Hf O O O Hf Hf O Hf O O Hf O O O B Ba O O O O Ba O B O O Ba Ba Ba Ba", "tags": "01011100010100111110101100111011011000000010000101000001101110110101001122121222111121212111222212121112122211222112112212211112111212212221121211111111111111111", "positions_angstrom": [[4.548, 9.423, 6.536], [9.985, 3.719, 9.401], [1.286, 8.733, 9.146], [0.682, 2.744, 9.909], [2.847, 3.751, 15.937], [3.955, 1.808, 11.296], [8.358, 1.677, 8.707], [8.595, 7.397, 8.0], [8.01, 4.345, 7.812], [5.074, 5.59, 10.212], [7.079, 8.586, 6.047], [0.078, 2.402, 11.409], [4.397, 6.359, 8.924], [4.321, 5.8, 7.427], [4.85, 8.029, 11.707], [7.798, 2.99, 19.466], [8.604, 9.025, 9.906], [8.454, 4.378, 11.85], [9.77, 3.562, 12.401], [0.946, 1.65, 8.689], [9.331, 7.596, 9.429], [2.76, 8.645, 8.458], [6.675, 0.678, 10.181], [3.894, 4.525, 14.886], [8.089, 6.135, 5.821], [7.242, 4.876, 6.467], [6.053, 8.615, 10.756], [3.65, 2.756, 10.062], [6.733, 3.516, 20.606], [6.336, 0.711, 5.565], [4.577, 6.441, 11.482], [4.643, 4.039, 10.155], [6.229, 2.314, 7.604], [3.503, 8.778, 11.253], [4.602, 5.784, 15.632], [0.662, 1.818, 7.078], [0.393, 9.435, 6.471], [3.767, 2.085, 8.539], [6.037, 2.273, 6.006], [2.039, 2.406, 6.502], [8.977, 3.139, 8.276], [6.831, 1.205, 8.605], [2.037, 8.736, 11.911], [0.237, 0.528, 6.172], [6.647, 10.227, 7.984], [4.456, 2.57, 5.866], [3.451, 2.866, 7.121], [7.31, 9.666, 10.684], [1.895, 8.942, 6.029], [1.475, 5.799, 13.209], [9.952, 2.892, 6.993], [6.951, 3.549, 5.495], [3.434, 4.455, 7.403], [9.718, 8.455, 5.878], [8.378, 7.651, 6.413], [2.879, 5.119, 13.676], [2.131, 3.391, 10.18], [3.227, 8.516, 6.884], [7.794, 9.966, 12.182], [0.495, 4.65, 12.639], [5.994, 5.051, 18.263], [3.613, 6.975, 6.557], [4.733, 3.347, 14.205], [6.678, 5.532, 10.332], [6.135, 9.835, 6.486], [9.02, 6.517, 10.554], [0.512, 7.299, 9.322], [1.697, 7.147, 12.315], [0.296, 9.447, 8.084], [5.799, 5.492, 6.861], [7.84, 5.876, 11.443], [1.182, 9.357, 10.648], [1.611, -0.214, 22.867], [5.446, 8.541, 22.388], [3.88, 4.104, 19.83], [0.242, -0.21, 24.34], [1.453, 6.845, 20.789], [9.448, 1.536, 23.967], [1.61, 6.787, 22.866], [9.448, 8.535, 23.97], [4.056, 9.842, 19.328], [9.235, 2.642, 13.562], [7.923, 9.524, 17.807], [4.008, 6.659, 20.258], [5.491, 6.79, 24.346], [1.394, 3.285, 17.133], [8.302, -0.214, 24.396], [2.243, 5.072, 20.236], [2.723, 1.536, 22.584], [5.53, 5.252, 20.157], [9.55, 7.179, 19.39], [8.912, 2.076, 20.223], [0.243, 6.789, 24.341], [8.302, 3.287, 24.394], [4.195, 8.535, 23.971], [6.859, 6.787, 22.872], [0.451, 1.799, 16.173], [0.195, 5.042, 22.383], [7.022, 8.699, 13.771], [7.971, 1.537, 22.584], [6.613, 6.885, 20.704], [9.628, 10.084, 20.44], [8.805, 8.372, 16.405], [1.61, 3.287, 22.866], [5.213, 8.326, 20.161], [8.302, 6.786, 24.397], [5.491, -0.212, 24.345], [7.971, 5.038, 22.583], [6.695, 8.129, 15.71], [2.421, -0.238, 18.354], [7.973, 8.536, 22.584], [5.491, 3.288, 24.346], [4.195, 5.036, 23.972], [3.18, 10.215, 16.561], [10.506, 7.064, 16.631], [4.196, 1.535, 23.973], [6.076, 6.502, 16.965], [0.086, 4.755, 16.224], [0.196, 8.541, 22.384], [5.445, 5.041, 22.389], [5.474, 7.875, 18.183], [0.242, 3.288, 24.339], [3.05, 3.287, 24.394], [8.108, 6.456, 17.042], [8.618, 4.132, 18.704], [8.099, 0.156, 19.384], [1.433, 3.234, 20.779], [6.86, -0.214, 22.873], [6.597, 10.044, 20.557], [10.052, 0.974, 18.231], [1.111, 4.803, 18.561], [3.05, -0.214, 24.395], [9.643, 5.708, 18.158], [0.195, 1.541, 22.382], [2.724, 8.537, 22.58], [1.611, -0.063, 20.602], [9.447, 5.036, 23.968], [6.859, 3.287, 22.872], [5.444, 1.542, 22.388], [0.397, 1.517, 20.208], [6.638, 0.08, 14.41], [3.05, 6.786, 24.394], [0.326, 8.441, 20.203], [2.723, 5.037, 22.582], [7.011, 1.827, 18.606], [7.379, 6.826, 12.634], [10.322, 0.774, 16.895], [6.571, 2.077, 12.781], [1.286, 8.716, 18.484], [0.861, 6.403, 14.591], [8.925, 8.516, 14.457], [1.882, 9.671, 13.204], [4.514, 1.728, 20.157], [10.056, 10.106, 16.254], [0.301, 6.027, 15.782], [5.028, 8.332, 13.278], [1.974, 1.84, 18.528], [9.934, 0.182, 13.672], [5.777, 0.066, 16.711], [2.657, 1.911, 13.378], [2.996, 8.168, 15.182]]}, "run_times": ["melt and quench of 2 cells with the learned potential PET-MAD, 64 runs (161 atoms): 2,412 to 5,776 s each on 4 vCPUs (AMD EPYC, Intel Xeon).", "r²SCAN relaxation, 127 runs (161 atoms): 145 to 1,361 s each on 16 vCPUs (AMD EPYC, Intel Xeon).", "HSE06 single point, 4 runs (161 atoms): 415 to 1,049 s each on 16 vCPUs (AMD EPYC, Intel Xeon)."]}